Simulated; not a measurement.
{"material": "amorphous Zr₄₄La₂₂Si₂₀Hf₁₄ oxide", "nominal_atomic_percent": {"Hf": 4.84, "La": 7.61, "O": 65.4, "Si": 6.92, "Zr": 15.22}, "how_its_cells_were_made": "The learned potential PET-MAD-S 1.6 cooled 6 melts of about 102 atoms (starting temperature 3400 to 4300 K) at 76 to 95 K/ps, with its pressure corrected to DFT's, to 45% of their starting temperature, and then to 300 K in a few ps. VASP, in r²SCAN+rVV10 without spin, then relaxed each glass's atoms and volume at 0 K. Springs kept the hot anions from pairing. So fast a quench leaves more disorder than a real glass has, and the composition may really crystallise or unmix.", "cell": "Number 5 of 6. One cell's values scatter about the glass's.", "atoms_in_the_cell": {"Hf": 5, "La": 8, "O": 68, "Si": 7, "Zr": 16}, "structure": {"method": "A learned potential's quench, last relaxed in r²SCAN+rVV10 by our DFT code.", "cubic_cell_side_angstrom": 11.282, "positions_angstrom": {"Hf": [[7.02, 8.22, 0.72], [5.38, 1.19, 5.12], [7.95, 9.5, 9.08], [0.78, 11.27, 0.91], [11.22, 2.45, 9.03]], "La": [[7.6, 3.83, 5.14], [10.75, 9.81, 6.97], [3.87, 4.76, 4.23], [7.07, 3.62, 10.13], [1.3, 5.89, 7.2], [4.47, 9.48, 7.19], [1.78, 1.98, 5.79], [3.61, 7.87, 1.92]], "O": [[8.28, 9.27, 3.08], [10.74, 5.57, 0.24], [8.76, 5.57, 3.97], [0.61, 6.87, 9.53], [5.45, 5.01, 8.2], [10.12, 6.1, 6.95], [8.41, 2.66, 3.28], [1.93, 2.25, 8.23], [1.95, 9.68, 0.41], [5.33, 5.29, 10.8], [10.62, 1.55, 1.31], [5.12, 7.9, 0.06], [2.78, 4.28, 6.42], [2.63, 4.97, 9.05], [9.24, 7.71, 0.57], [4.71, 2.46, 9.61], [3.4, 0.54, 4.66], [11.0, 2.48, 4.42], [1.84, 0.59, 2.56], [8.97, 11.22, 9.29], [6.07, 10.15, 8.83], [7.23, 1.48, 5.86], [9.05, 8.41, 5.57], [5.91, 9.24, 2.07], [2.92, 8.0, 6.29], [5.82, 0.53, 2.97], [10.63, 1.11, 7.63], [2.6, 6.99, 3.93], [10.99, 4.22, 8.15], [5.69, 2.88, 3.99], [8.47, 4.18, 0.88], [5.69, 5.47, 5.56], [5.89, 10.4, 5.44], [3.78, 11.1, 8.98], [8.92, 5.24, 9.28], [2.27, 6.96, 0.31], [1.64, 11.11, 6.75], [3.8, 10.23, 2.6], [7.3, 6.6, 1.8], [7.79, 5.5, 7.01], [1.02, 9.6, 8.84], [10.86, 4.26, 2.47], [2.01, 9.57, 4.18], [0.79, 0.82, 10.3], [8.27, 10.35, 7.11], [10.46, 7.32, 2.95], [10.38, 10.25, 0.38], [8.84, 3.31, 7.27], [6.98, 1.63, 8.72], [0.69, 3.41, 10.71], [5.62, 3.42, 1.18], [10.97, 10.64, 2.8], [0.18, 5.11, 4.94], [8.35, 0.51, 2.0], [7.1, 1.56, 0.04], [4.53, 5.68, 2.14], [9.53, 2.38, 10.24], [9.39, 11.28, 4.95], [0.52, 7.89, 5.53], [5.0, 11.25, 0.48], [3.61, 7.97, 9.08], [3.09, 4.28, 0.52], [4.36, 2.12, 6.58], [1.93, 3.55, 3.77], [7.72, 9.99, 11.11], [7.28, 7.59, 9.96], [5.91, 7.43, 7.53], [9.67, 8.43, 8.78]], "Si": [[9.37, 4.84, 7.72], [0.36, 3.91, 3.85], [5.23, 10.68, 1.96], [2.68, 10.92, 3.53], [4.62, 4.66, 0.87], [2.04, 8.12, 4.95], [6.22, 5.9, 7.02]], "Zr": [[6.87, 2.1, 2.11], [10.04, 6.76, 4.96], [5.52, 0.59, 9.9], [9.11, 5.91, 1.96], [5.3, 6.94, 9.6], [8.46, 1.17, 7.52], [8.94, 0.46, 11.25], [1.95, 8.39, 10.13], [7.89, 9.95, 5.01], [9.94, 9.1, 2.12], [9.85, 6.88, 10.04], [1.63, 5.2, 10.79], [3.79, 3.49, 8.14], [1.91, 0.17, 8.7], [9.84, 1.09, 3.32], [10.36, 3.48, 0.62]]}}, "density": {"method": "The volume that VASP's r²SCAN+rVV10 gave after the learned potential's quench.", "known_error": "It was 4% from the measured density (root mean square) in 45 oxide glasses and dense films.", "g_per_cm3": 5.49}, "thermal_conductivity": {"method": "Calculated by the harmonic theory of Allen and Feldman, in r²SCAN+rVV10 without spin, by our plane-wave PAW DFT code. That relaxed the cell's atoms again at its volume, to 0.003 eV/Å, and found its force constants by perturbation theory, at 500 eV and Γ. They were interpolated to 4×4×4 wavevectors, with the long-ranged forces of the Born charges. A mode's diffusivity sums its couplings to the others by the heat flux, and we gave that sum's delta function a Gaussian's standard deviation of 1.1 meV, which is four spacings of the lower half of the modes. The modes have Bose–Einstein statistics, and the structure is frozen at every temperature. Anharmonicity, the long free paths of sound waves, any electrons' heat and a film's interfaces are left out.", "known_error": "It usually reads low, and it failed its check on films. For about 55 bulk oxide glasses at room temperature, it gave a median 0.8 of the measured value, and 0.65 to 1.1 for eight in ten. About a quarter of those were measured as diffusivities, which we multiplied by our own heat capacities. For 19 oxide and nitride films the median was 0.8 too, but that range was 0.5 to 1.6, and it predicted the changes between one laboratory's films no better than assuming none. In–Zn and In–Ga–Zn oxides read 0.45 to 0.75, and no oxide of Hf or Zr could be checked. Other temperatures are nearly unchecked, and the cold values can be much lower still, as Si₃N₄'s was at 100 K.", "at_300_k_w_per_m_k": 0.76, "along_x_y_and_z_at_300_k_w_per_m_k": [0.752, 0.798, 0.73], "by_temperature_w_per_m_k": {"100 K": 0.392, "150 K": 0.535, "200 K": 0.637, "250 K": 0.709, "300 K": 0.76, "400 K": 0.824, "500 K": 0.86, "600 K": 0.881}}, "dielectric_response": {"method": "Perturbation theory in r²SCAN+rVV10 by our DFT code, on a shifted 2×2×2 mesh, with the ions' part from the harmonic modes at Γ. One soft mode can dominate that part in a cell.", "known_error": "These weren't themselves checked against measurements. In 356 oxide cells both constants were a median 2% above those of a method in VASP, whose static constant erred by about 25% against measured oxides. That one was 1.6 to 1.8 times too high for five of nine films with much La or Zr, and only 0.4 to 0.6 of the four highest measured constants, those of Nb₂O₅, SrTa₂O₆, LaLuO₃ and a bismuth borate.", "electronic_dielectric_constant": 3.92, "static_dielectric_constant": 16.7, "mean_born_charges_e": {"Hf": 4.77, "La": 4.21, "O": -2.37, "Si": 3.6, "Zr": 4.92}}, "run_times": ["r²SCAN+rVV10 relaxation, perturbation theory with a field and Allen–Feldman sums in our DFT code (104 atoms): 759 s on 16 vCPUs (AMD EPYC)."]}